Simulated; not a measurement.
{"formula": "Li4PaSe4", "space_group": "C2/m", "property": "magnetic ground state among collinear orders", "method": {"name": "r²SCAN", "program": "dft", "known_error": "On compounds of Ce, Yb and the actinides in our tests, it told rightly whether a magnet has a net moment or is an antiferromagnet in 29 of 41, and gave moments to 30 of 43 that have no magnetic order. Its competing phases and elements may have used any of our builds. Put on one zero, their energies agreed within 0.13 meV per atom in nine of ten, but about one magnetic run in fifty ended in another state."}, "notes": ["The moments are spins alone, and a site's is that within a sphere whose radius is about 0.4 of its atom's shortest bond.", "The values with spin–orbit coupling rest on a further run, with no atom moved and the spins started along c. All the others leave it out.", "Few compounds of Pa have been made, so a missing competing phase is likelier than usual.", "A partly filled 5f shell has several states in r²SCAN, and a calculation can end in one that is up to 0.1 eV per atom above the lowest, with another gap and another ranking of the magnetic orders. An order of the 5f electrons can distort a crystal far more here than it really does: in our tests it strained a cubic one by 3.5%.", "The moments on protactinium are the spins alone, without the orbital moment, which opposes the spin and is usually as large or larger. The real moments on protactinium, and their order, may be quite different, or they may vanish.", "r²SCAN puts the filled 5f levels of protactinium too high and the empty ones too low, so the real gap may be much wider than r²SCAN's.", "With spin–orbit coupling a gap in r²SCAN is usually too narrow, so it needn't be nearer the real one than the gap without."], "caution": "Some of these results are doubtful; see the notes after them.", "structure": {"cell": {"a": 19.572, "b": 4.225, "c": 6.893, "beta": 125.46}, "sites": [["Li", "4i", 0.0925, -0.5, 0.5427], ["Li", "4i", 0.3112, 0, 0.6908], ["Pa", "2a", 0, 0, 0], ["Se", "4i", 0.1523, 0, 0.4665], ["Se", "4i", 0.4364, 0, 0.1382]], "relaxed_in": "r²SCAN", "starting_structure": "a calculated one from the Alexandria database"}, "values": {"magnetic_order": "antiferromagnetic", "kind_of_order_is_decided_in_this_method": true, "net_moment_μB_per_formula_unit": 0.0, "site_moments_μB": {"Pa": [0.97, -0.97]}, "with_spin_orbit": {"sizes_of_spin_moments_μB": {"Pa": 0.89}}, "without_it_on_the_same_k_points": {"sizes_of_spin_moments_μB": {"Pa": 0.97}}, "list_of_orders_from_another_structure_or_filling": [{"order": "the ground state's order (spins opposed in all of the Pa–Pa pairs at 4.23 Å, half at 7.51 Å and half at 8.33 Å)", "energy_meV_per_magnetic_atom": -1.7}, {"order": "spins opposed in none of the Pa–Pa pairs at 4.23 Å, all at 7.51 Å and none at 8.33 Å", "energy_meV_per_magnetic_atom": -0.1}, {"order": "spins opposed in none of the Pa–Pa pairs at 4.23 Å, none at 7.51 Å and all at 8.33 Å", "energy_meV_per_magnetic_atom": -0.1}, {"order": "spins opposed in none of the Pa–Pa pairs at 4.23 Å, all at 7.51 Å and all at 8.33 Å", "energy_meV_per_magnetic_atom": 0.0}, {"order": "parallel spins", "energy_meV_per_magnetic_atom": 0}]}, "ground_state": {"method": "r²SCAN", "program": "dft", "energy_above_hull_meV_per_atom": 8}, "notes_on_the_results": {"notes": ["By their coarse meshes of k-points, the list's energies can be several meV off.", "The runs in the list of orders had another structure, spin state or filling of the orbitals than the ground state, so their energies don't measure the coupling of its spins.", "The crystal's relaxation moved far from the starting structure.", "Spins are opposed in all of the Pa–Pa pairs at 4.23 Å. The spins form alternating (1 1 −1) layers, 3.6 Å apart.", "This is the lowest state found from 15 collinear starts. The list's distances and energies, per Pa, are from rougher runs with fewer k-points, on one structure from earlier in the search, far from the final one. With the two compared states relaxed and with the full k-points, this state lies 2.7 meV per Pa below parallel spins.", "Parallel spins gain 225 meV per Pa by a distortion that changes the crystal's symmetry, to which an opposed order led, and the comparison allows for that. Much of that gain may come from another filling of the f orbitals, and not from the atoms' moves."]}}